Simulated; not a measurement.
{"title": "Further dissociation, on bare Ir(111): first SiMe₃(NMe₂) dissociates at its bond to NMe₂; and in this step the fragment gives Me to the face", "sort": "further dissociation", "process": "Steps of this sort occur in an inhibitor's adsorption for area-selective deposition. These molecules and this surface are one of many combinations that were calculated for comparison, and need not be a working process.", "equation": "SiMe₃* → SiMe₂* + Me*", "notation": "A star marks what is bound to the surface. Me is methyl and NMe₂ is dimethylamido.", "surface": "bare Ir(111), carrying the product of SiMe₃(NMe₂) → SiMe₃* + NMe₂*. Its Si atom is bonded to one Ir of the face's own", "molecules": ["SiMe₃(NMe₂), (dimethylamino)trimethylsilane (DMATMS)"], "series": [{"series": "on several surfaces: first SiMe₃(NMe₂) dissociates at its bond to NMe₂; and in this step the fragment gives Me to the face", "what_changes": "the surface", "here": "bare Ir(111)"}], "method": {"slab": "The slab was cut from the bulk crystal, with 4 atomic layers. The lowest 2 are held at the bulk's places. The cell has r²SCAN+rVV10's own lattice constants. For this record DFT relaxed all but the 32 held atoms of the slab's 86 (Ir₆₄SiC₅H₁₅N), in a periodic cell of 10.84 by 10.84 Å at 120° (1.02 nm²) that is 22.5 Å high.", "dft": "Plane-wave PAW DFT in our DFT code, with a cutoff of 570 eV (around which the plane waves fade out), a 3×3 mesh of k-points shifted from Γ by 0.5 and 0.5 of a step, Gaussian smearing of 0.2 eV and a dipole correction. Structures were converged on r²SCAN+rVV10's own forces, to 0.03 eV/Å unless a doubt says otherwise, by our optimiser, in which a learned potential only chooses the next point. Each energy is then a single point with a search for lower electronic states, magnetic ones included. The values in rev-vdW-DF2 and RPBE are such single points on r²SCAN+rVV10's structures, and not those methods' own minima or saddles. RPBE has no dispersion term, so can put a state that dispersion binds, as it does a large adsorbed molecule, far too high.", "search": "Paths were searched with the potential PET-MAD (PET-MAD-S 1.6, learned from r²SCAN without spin), with D3(BJ) added. From 9 choices of reacting atoms it relaxed 218 poses with the bonds half made, tried to climb from 30 of them to saddles, and drove the bonds from 20 other starts, and found 19 paths, repeats included. The choices were of these sorts: towards an Ir atom bonded to nine Ir; towards an Ir atom bonded to nine Ir and one Si. A second learned potential made 138 further searches for saddles. The path that is given began as the second potential's proposal. 6 of the lowest paths were then tried in DFT. The record gives one that runs downhill from the gas if there is one, and otherwise the lowest, preferring those without side reactions. Each saddle has a negative curvature in DFT, and was followed down on both sides. A lower path, or another reaction altogether, may exist.", "zero_point_terms": "They are harmonic, from the vibrations of 14 atoms at and around the reacting bonds, with all the others held. Each is for r²SCAN+rVV10's own states, and needn't suit a method whose value is between others.", "warnings": "The optimiser's points go through the program's interface for dynamics, which can warn of a trajectory's energy whenever the search jumps to an unrelated structure. A real change of electronic state at a given structure shows against its single point, and is then listed as a doubt."}, "known_errors": ["This sort of step hasn't been checked against measurements. Where 17 of our saddles' energies from the gas were set against experiments, mostly for small molecules on silicon and metals, r²SCAN+rVV10 was off by 0.38 eV on average (70% of their mean size), and too low in 16. On the same structures the error was 0.30 eV (55%) in rev-vdW-DF2, 0.28 eV (51%) in RPBE.", "In 97 random steps of this kind, searched with one potential, a second search with twice the tries found a path more than 0.1 eV lower, or one with no barrier, in 16, where barriers averaged 0.9 eV. Three slower ones hadn't ended, and neither search can find a mechanism that wasn't among its routes.", "On our structures, mostly of non-metals, VASP's single points repeated 133 of r²SCAN+rVV10's barriers to 0.008 eV on average (1% of their mean size), and 159 reaction energies to 0.012 eV (1%). A finer k-mesh moved such values by under 0.01 eV on average (under 1%), and by 0.17 eV at most.", "Energies are electronic ones, extrapolated to no smearing, with no zero-point, thermal or entropy terms and no spin–orbit coupling. They hold for this slab and coverage, and the slab's size wasn't varied for this case."], "reacting_bonds": {"site_and_mechanism": "towards an Ir atom bonded to nine Ir and one Si", "bonds_to_break": ["Si65–C66"], "pairs_that_the_search_drew_together": ["C66–Ir63"]}, "outcome": "One saddle was found on the path.", "values": [{"quantity": "barrier", "definition": "The energy of the saddle less that of the path's start.", "eV": {"r²SCAN+rVV10": 0.34, "rev-vdW-DF2": 0.41, "RPBE": 0.64}, "agreement": "The slab's 2 methods with dispersion span 0.07 eV, or 21% of r²SCAN+rVV10's value.", "zero_point_term_to_add_eV": {"r²SCAN+rVV10": -0.02}}, {"quantity": "reverse barrier", "definition": "The energy of the saddle less that of the path's end.", "eV": {"r²SCAN+rVV10": 0.33, "rev-vdW-DF2": 0.28, "RPBE": 0.2}, "agreement": "The slab's 2 methods with dispersion span 0.05 eV, or 15% of r²SCAN+rVV10's value.", "zero_point_term_to_add_eV": {"r²SCAN+rVV10": 0.02}}, {"quantity": "reaction energy", "definition": "The energy of the path's end less that of the surface before the step. It's negative where the step releases energy. The product is the minimum in which this path ends, and may not be the lowest.", "eV": {"r²SCAN+rVV10": -0.09, "rev-vdW-DF2": 0.03, "RPBE": 0.25}, "agreement": "The slab's 2 methods with dispersion lie on both sides of zero, and span 0.12 eV. RPBE, without dispersion, has the opposite sign to r²SCAN+rVV10.", "zero_point_term_to_add_eV": {"r²SCAN+rVV10": -0.05}}, {"quantity": "reaction energy to the lowest product found", "definition": "The same equation's energy, to the lowest product of a separate search over sites and conformers, which a learned potential proposed and DFT relaxed. No path to that product was calculated. This case's series take this value. Its route or site, before it relaxed: towards an Ir atom bonded to nine Ir. In it Si65 is bonded to C66, C74, Ir62 and Ir63; C70 is bonded to H72, H71, H73 and Ir64.", "eV": {"r²SCAN+rVV10": -0.45, "rev-vdW-DF2": -0.38, "RPBE": -0.23}, "agreement": "The slab's 2 methods with dispersion agree on the sign, and span 0.07 eV, or 16% of r²SCAN+rVV10's value. RPBE, without dispersion, has the same sign as r²SCAN+rVV10."}], "rate_constants": {"about": "log₁₀ of rates in s⁻¹ over one saddle at one site, by harmonic transition-state theory. Each takes its method's energies, and r²SCAN+rVV10's quantum vibrations of the atoms that the zero-point terms cover, with those under 50 cm⁻¹ raised to that. The spread is that of the methods with dispersion. It isn't the whole error, since tunnelling, other paths, anharmonic motion and the other atoms' entropy are left out. None is given where a barrier is too low for the theory, or from a molecule that the method binds by under 3kT. They haven't been checked against measurements, and aren't rates of growth or etching.", "tables": [{"of": "From the path's start over the saddle.", "rates": [{"celsius": 100, "log10_per_second": {"r²SCAN+rVV10": 7.7, "rev-vdW-DF2": 6.7, "RPBE": 3.7}, "spread_in_decades": 1.0}, {"celsius": 200, "log10_per_second": {"r²SCAN+rVV10": 8.6, "rev-vdW-DF2": 7.8, "RPBE": 5.5}, "spread_in_decades": 0.8}, {"celsius": 300, "log10_per_second": {"r²SCAN+rVV10": 9.2, "rev-vdW-DF2": 8.6, "RPBE": 6.6}, "spread_in_decades": 0.6}, {"celsius": 400, "log10_per_second": {"r²SCAN+rVV10": 9.7, "rev-vdW-DF2": 9.1, "RPBE": 7.5}, "spread_in_decades": 0.6}]}, {"of": "Backwards from the path's end over the saddle.", "rates": [{"celsius": 100, "log10_per_second": {"r²SCAN+rVV10": 7.8, "rev-vdW-DF2": 8.6, "RPBE": 9.5}, "spread_in_decades": 0.8}, {"celsius": 200, "log10_per_second": {"r²SCAN+rVV10": 8.9, "rev-vdW-DF2": 9.4, "RPBE": 10.2}, "spread_in_decades": 0.5}, {"celsius": 300, "log10_per_second": {"r²SCAN+rVV10": 9.6, "rev-vdW-DF2": 10.0, "RPBE": 10.7}, "spread_in_decades": 0.4}, {"celsius": 400, "log10_per_second": {"r²SCAN+rVV10": 10.0, "rev-vdW-DF2": 10.4, "RPBE": 11.0}, "spread_in_decades": 0.4}]}]}, "states": {"about": "All of these are r²SCAN+rVV10's, unless a key names another method. An atom's number is its place in the cell, and a bonded neighbour is any atom within about 1.3 times the sum of the covalent radii, which at a saddle can be a mere contact. Energies count from the surface before the step, with any arriving gas far away. An imaginary wavenumber is from DFT's curvature along a direction that the optimiser's model gave, so its size is a lower limit. A d band's centre is taken from 10 eV below the Fermi level to 5 eV above. The dipole is the whole cell's, and is positive where its positive end is on top.", "in_order": [{"state": "the surface before the step", "is": "a minimum", "energy_eV": 0.0, "lengths_Å": {"Si65–C66": 1.89, "C66–Ir63": 3.55}, "bonded_neighbours_Å": {"Ir63": "Si65 2.41, 9 Ir at 2.71 to 2.78", "Si65": "C70 1.89, C66 1.89, C74 1.89, Ir63 2.41", "C66": "H67 1.09, H69 1.09, H68 1.10, Si65 1.89"}, "bader_charges_e": {"Ir63": -0.57, "Si65": 2.66, "C66": -0.72}, "work_function_eV": 4.46, "d_band_centres_from_the_fermi_level_eV": {"Ir63": -2.45}, "dipole_e_Å": 0.67}, {"state": "the path's start", "is": "a minimum", "energy_eV": -0.1, "lengths_Å": {"Si65–C66": 1.89, "C66–Ir63": 3.56}, "bonded_neighbours_Å": {"Ir63": "9 Ir at 2.65 to 2.73", "Si65": "C66 1.89, C74 1.89, C70 1.89, Ir59 2.40", "C66": "H69 1.09, H67 1.09, H68 1.10, Si65 1.89"}, "bader_charges_e": {"Ir63": -0.07, "Si65": 2.69, "C66": -0.72}, "work_function_eV": 4.44, "dipole_e_Å": 0.68, "other_bonds_since_the_reactants": "Ir59–Si65 formed, and Ir63–Si65 parted"}, {"state": "the saddle", "is": "a saddle", "energy_eV": 0.24, "lengths_Å": {"Si65–C66": 2.03, "C66–Ir63": 2.39}, "imaginary_wavenumber_per_cm": 137, "bonded_neighbours_Å": {"Ir63": "C66 2.39, Si65 2.64, 9 Ir at 2.73 to 2.78", "Si65": "C74 1.89, C70 1.89, C66 2.03, Ir59 2.36, Ir63 2.64", "C66": "H69 1.09, H67 1.10, H68 1.10, Si65 2.03, Ir63 2.39"}, "bader_charges_e": {"Ir63": -0.03, "Si65": 2.56, "C66": -0.68}, "work_function_eV": 4.1, "dipole_e_Å": 0.87, "other_bonds_since_the_reactants": "Ir59–Si65 formed"}, {"state": "the path's end", "is": "a minimum", "energy_eV": -0.09, "lengths_Å": {"Si65–C66": 2.92, "C66–Ir63": 2.12}, "bonded_neighbours_Å": {"Ir63": "C66 2.12, Si65 2.40, 9 Ir at 2.68 to 2.93", "Si65": "C70 1.88, C74 1.88, Ir59 2.31, Ir63 2.40", "C66": "H68 1.09, H69 1.09, H67 1.18, Ir63 2.12, Ir51 2.39"}, "bader_charges_e": {"Ir63": -0.31, "Si65": 2.45, "C66": -0.2}, "work_function_eV": 4.01, "dipole_e_Å": 0.91, "other_bonds_since_the_reactants": "Ir51–C66, Ir51–H67 and Ir59–Si65 formed"}]}, "structures": {"about": "Positions in Å of the reacting groups and the atoms that hold them, with the vacuum along +z. The slab is periodic in its plane, so two bonded atoms may be printed a cell apart. The minima and saddles are r²SCAN+rVV10's.", "the path's start": "Ir51 2.71 1.55 12.57; Ir59 -2.71 1.57 12.70; Ir63 0.01 1.58 12.57; Si65 -2.70 1.60 15.10; C66 -1.17 0.78 15.83; H67 -0.25 1.26 15.50; H68 -1.21 0.84 16.92; H69 -1.10 -0.28 15.55; C70 -2.75 3.35 15.81; C74 -4.20 0.70 15.83", "the saddle": "Ir51 2.74 1.55 12.56; Ir59 -2.72 1.56 12.64; Ir63 0.02 1.57 12.72; Si65 -1.68 1.59 14.75; C66 0.32 1.41 15.09; H67 1.26 1.80 14.69; H68 0.16 2.06 15.97; H69 0.48 0.38 15.40; C70 -2.12 3.13 15.75; C74 -2.20 0.12 15.82", "the path's end": "Ir51 2.71 1.57 12.61; Ir59 -2.73 1.56 12.65; Ir63 0.05 1.56 12.88; Si65 -1.58 1.55 14.65; C66 1.33 1.46 14.56; H67 2.51 1.51 14.45; H68 1.18 2.32 15.22; H69 1.23 0.52 15.11; C70 -1.65 3.02 15.83; C74 -1.60 0.06 15.81"}, "run_times": ["search for the lowest product with the learned potential PET-MAD and D3(BJ), 2 runs (86 atoms): 354 to 487 s each on 16 vCPUs (AMD EPYC).", "first guesses at the step's saddles with the learned potential PET-MAD and D3(BJ), 2 runs (86 atoms): 266 to 404 s each on 16 vCPUs (AMD EPYC, Intel Xeon).", "relaxations with a learned potential, and not DFT, 2 runs (86 atoms): 21 to 50 s each on one shared H100.", "checks of the proposed structures with the learned potential PET-MAD and D3(BJ), 3 runs (86 atoms): 23 to 73 s each on 8 vCPUs (AMD EPYC).", "r²SCAN+rVV10 relaxation in our DFT code, with the learned potential PET-MAD choosing the steps, 10 runs (64 to 86 atoms): 104 to 633 s each on 16 vCPUs (AMD EPYC, Intel Xeon).", "r²SCAN+rVV10 single point in our DFT code, with a search for lower electronic states, 13 runs (64 to 86 atoms): 474 to 4,362 s each on 16 vCPUs (AMD EPYC, Intel Xeon, Intel Xeon 6975P-C).", "r²SCAN+rVV10 relaxation of a molecule in our DFT code, with the learned potential PET-MAD choosing the steps (22 atoms): 69 s on 8 vCPUs (AMD EPYC).", "r²SCAN+rVV10 single point of a molecule in our DFT code, with a search for lower electronic states (22 atoms): 54 s on 8 vCPUs (Intel Xeon).", "search for the step's paths with the learned potential PET-MAD and D3(BJ) (86 atoms): 2,237 s on 16 vCPUs (AMD EPYC).", "searches for saddles and their ends with a learned potential, and not DFT, 3 runs (86 atoms): 10 to 160 s each on one shared H100.", "turning groups about their bonds, with no energies: 2 s on 4 vCPUs (Intel Xeon).", "r²SCAN+rVV10 search for saddles and their ends in our DFT code, with the learned potential PET-MAD choosing the steps (86 atoms): 12,778 s on 16 vCPUs (Intel Xeon).", "rev-vdW-DF2 single point in our DFT code, with a search for lower electronic states, 2 runs (86 atoms): 338 to 649 s each on 16 vCPUs (AMD EPYC 9R45, Intel Xeon).", "RPBE single point in our DFT code, with a search for lower electronic states, 2 runs (86 atoms): 344 to 450 s each on 16 vCPUs (AMD EPYC).", "rev-vdW-DF2 single points on 3 structures in our DFT code, with a search for lower electronic states (86 atoms): 1,379 s on 16 vCPUs (AMD EPYC).", "RPBE single points on 3 structures in our DFT code, with a search for lower electronic states (86 atoms): 1,419 s on 16 vCPUs (Intel Xeon 6975P-C).", "r²SCAN+rVV10 force constants by finite differences in our DFT code, 4 runs (86 atoms): 3,103 to 10,012 s each on 16 vCPUs (AMD EPYC, Intel Xeon)."]}